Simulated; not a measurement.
{"material": "amorphous Sb₁₃Ge₅Te₇₆S₆", "nominal_atomic_percent": {"Ge": 5.0, "S": 6.0, "Sb": 13.0, "Te": 76.0}, "how_its_cells_were_made": "A learned potential (a NEP) cooled 6 melts of about 100 atoms (starting temperature 1200 K) at 0.7 K/ps, under 0.3 GPa, and another, PET-MAD, annealed them. VASP, in r²SCAN+rVV10 without spin, then relaxed each glass's atoms and volume at 0 K. The melts were cooled under a load, which was chosen to bring six trial glasses near their measured densities. So fast a quench leaves more disorder than a real glass has, and the composition may really crystallise or unmix.", "cell": "Number 6 of 6. One cell's values scatter about the glass's.", "atoms_in_the_cell": {"Ge": 5, "S": 6, "Sb": 14, "Te": 78}, "structure": {"method": "A learned potential's quench, last relaxed in r²SCAN+rVV10 by our DFT code.", "cubic_cell_side_angstrom": 15.4, "positions_angstrom": {"Ge": [[7.4, 11.04, 0.95], [5.58, 5.23, 4.57], [9.63, 10.81, 13.17], [0.38, 5.73, 14.09], [12.77, 15.21, 1.76]], "S": [[6.23, 4.77, 2.48], [1.3, 1.27, 2.07], [11.3, 9.34, 12.94], [5.72, 7.47, 4.51], [10.55, 14.94, 2.01], [9.58, 6.94, 6.95]], "Sb": [[1.75, 0.45, 15.18], [10.6, 3.91, 11.84], [10.15, 7.49, 9.31], [3.14, 9.97, 9.72], [1.89, 3.68, 1.8], [5.44, 15.16, 12.13], [2.97, 5.45, 8.68], [1.35, 10.73, 15.35], [2.41, 2.31, 5.41], [10.92, 14.07, 4.3], [6.35, 7.28, 2.07], [8.59, 9.09, 6.19], [11.15, 8.62, 15.36], [12.28, 0.42, 13.24]], "Te": [[7.74, 9.43, 14.31], [13.14, 12.07, 13.23], [13.63, 13.88, 6.98], [12.18, 11.82, 10.53], [13.14, 2.59, 11.67], [10.59, 10.84, 7.32], [8.87, 11.55, 10.82], [8.03, 6.43, 12.22], [2.2, 14.29, 7.94], [7.52, 5.05, 9.9], [9.15, 1.86, 10.42], [13.42, 7.74, 2.85], [10.37, 12.84, 14.68], [6.98, 1.34, 4.94], [3.21, 6.07, 11.41], [13.42, 0.42, 4.17], [6.46, 15.12, 9.48], [9.71, 4.5, 1.06], [11.65, 2.16, 7.03], [11.41, 5.82, 14.73], [11.54, 3.19, 2.75], [3.98, 11.4, 14.66], [14.91, 9.2, 12.24], [5.57, 1.82, 1.08], [0.11, 5.22, 9.07], [10.48, 4.2, 5.09], [1.66, 14.15, 5.26], [12.46, 6.09, 5.92], [13.95, 8.88, 0.38], [0.38, 10.39, 6.66], [7.33, 12.63, 6.41], [5.06, 10.51, 1.84], [4.94, 11.12, 5.86], [2.63, 14.86, 11.36], [14.66, 4.76, 4.97], [6.18, 11.53, 11.74], [13.37, 1.71, 0.14], [15.25, 3.18, 7.22], [3.05, 5.07, 5.06], [11.74, 5.2, 9.6], [1.71, 9.55, 2.58], [13.21, 0.31, 9.07], [4.48, 1.09, 3.72], [9.17, 7.66, 2.55], [14.58, 11.63, 4.47], [12.37, 8.96, 8.31], [3.8, 12.68, 3.99], [12.42, 9.92, 4.19], [11.03, 14.34, 10.29], [0.88, 13.24, 1.39], [4.44, 14.81, 0.17], [8.69, 0.46, 12.74], [9.77, 0.31, 6.36], [1.0, 3.48, 12.88], [13.99, 6.62, 12.38], [0.7, 8.64, 9.74], [5.2, 2.58, 11.92], [4.07, 1.38, 7.62], [2.84, 7.18, 1.64], [2.22, 12.12, 12.2], [4.73, 8.38, 11.42], [8.93, 10.47, 2.96], [14.88, 4.89, 0.99], [2.83, 8.07, 7.45], [2.74, 2.34, 9.87], [7.28, 2.84, 13.94], [2.4, 7.49, 14.37], [6.28, 5.68, 14.2], [5.96, 6.59, 8.1], [6.85, 9.17, 8.45], [6.85, 3.84, 6.37], [3.16, 3.13, 14.61], [5.48, 12.54, 9.27], [15.37, 12.35, 8.6], [7.71, 13.44, 0.08], [13.55, 12.78, 1.12], [14.63, 14.31, 12.74], [7.86, 13.55, 3.86]]}}, "density": {"method": "The volume that VASP's r²SCAN+rVV10 gave after the learned potential's quench.", "known_error": "It was about 4% under the measured density in 32 chalcogenide glasses and films.", "g_per_cm3": 5.55}, "thermal_conductivity": {"method": "Calculated by the harmonic theory of Allen and Feldman, in r²SCAN+rVV10 without spin, by our plane-wave PAW DFT code. That relaxed the cell's atoms again at its volume, to 0.003 eV/Å, and found its force constants by perturbation theory, at 300 eV and Γ. They were interpolated to 4×4×4 wavevectors, with the long-ranged forces of the Born charges. A mode's diffusivity sums its couplings to the others by the heat flux, and we gave that sum's delta function a Gaussian's standard deviation of 0.25 meV, which is four spacings of the lower half of the modes. The modes have Bose–Einstein statistics, and the structure is frozen at every temperature. Anharmonicity, the long free paths of sound waves, any electrons' heat and a film's interfaces are left out.", "known_error": "It usually reads low, and it failed its check on changes. For about 35 chalcogenide glasses and films at room temperature, it gave a median of about 0.75 of the measured value, and 0.6 to 1.15 for eight in ten. Most bulk selenides read about 0.7, as did Ge₂Sb₂Te₅, the best-measured film, while one laboratory's films and two Te-rich glasses mostly read high. It followed the changes among bulk Ge–Ga–Se glasses, but among like tellurides it did worse than assuming none. Other temperatures are unchecked, and many such glasses soften or crystallise below 600 K.", "cautions": ["Some of these results are doubtful; see the notes after them."], "at_300_k_w_per_m_k": 0.139, "along_x_y_and_z_at_300_k_w_per_m_k": [0.13, 0.15, 0.136], "by_temperature_w_per_m_k": {"100 K": 0.132, "150 K": 0.136, "200 K": 0.137, "250 K": 0.138, "300 K": 0.139, "400 K": 0.139, "500 K": 0.139, "600 K": 0.139}, "notes_on_the_results": {"cautions": ["In this cell, some interpolated modes away from Γ are imaginary, and are left out."]}}, "dielectric_response": {"method": "Perturbation theory in r²SCAN+rVV10 by our DFT code, on one shifted k-point, with the ions' part from the harmonic modes at Γ. One soft mode can dominate that part in a cell.", "known_error": "These weren't checked against measurements, and defect levels in a quenched cell's gap can inflate them. In 99 chalcogenide cells the electronic constant was a median 6% above that of a method in VASP, and the static one 9%. In this cell, the program warned that the k-points may be too few for this response.", "electronic_dielectric_constant": 16.3, "static_dielectric_constant": 39.8, "mean_born_charges_e": {"Ge": 2.3, "S": -2.38, "Sb": 3.05, "Te": -0.51}}, "run_times": ["r²SCAN+rVV10 relaxation, perturbation theory with a field and Allen–Feldman sums in our DFT code (103 atoms): 3,717 s on 16 vCPUs (AMD EPYC)."]}